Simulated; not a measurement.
{"formula": "Ba5Sb2OS", "space_group": "P4/mmm", "property": "spin–orbit splittings at the band edges", "method": {"name": "r²SCAN with spin–orbit coupling", "program": "dft", "known_error": "In our tests on 11 semiconductors with no atom heavier than tellurium, r²SCAN's split-off energies were typically 5% under the measured ones (in Carrier and Wei, arXiv:cond-mat/0403409), while its gaps are usually too narrow, and its spin splittings have had only one test against measurement (Sakano et al., arXiv:1205.3005)."}, "notes": ["The bands, and so the gap, were made self-consistent with spin–orbit coupling, with no atom moved.", "The crystal has an inversion, which with time reversal keeps every level twofold, so no band's spins are split.", "The remaining notes are on the crystal's structure and ground state.", "Without spin–orbit coupling, a narrow gap in r²SCAN+rVV10 of a compound of Sb, Te, Hg or Tl can be too wide as well as too narrow.", "With spin–orbit coupling a gap in r²SCAN+rVV10 is usually too narrow, so it needn't be nearer the real one than the gap without."], "caution": "Some of these results are doubtful; see the notes after them.", "structure": {"cell": {"a": 5.138, "c": 12.299}, "sites": [["Ba", "1a", 0, 0, 0], ["Ba", "2e", 0, 0.5, 0.5], ["Ba", "2h", 0.5, 0.5, 0.2454], ["Sb", "2g", 0, 0, 0.2904], ["O", "1d", 0.5, 0.5, 0.5], ["S", "1c", 0.5, 0.5, 0]], "relaxed_in": "r²SCAN+rVV10", "starting_structure": "a calculated one from the Alexandria database"}, "values": {"r²SCAN_gap_without_the_coupling_eV": 0.89, "r²SCAN_gap_with_the_coupling_eV": 0.71, "valence_top_at": "Γ", "conduction_bottom_at": "Γ", "valence_spin_splitting_meV": 0, "valence_spin_splitting_coefficient_α_eV_Å": 0, "conduction_spin_splitting_meV": 0, "conduction_spin_splitting_coefficient_α_eV_Å": 0}, "ground_state": {"method": "r²SCAN+rVV10", "program": "dft", "energy_above_hull_meV_per_atom": 69, "magnetic_order": "none"}, "notes_on_the_results": {"notes": ["Without the coupling, the valence edge at Γ has three levels within 406 meV. With it, the second pair of levels there lies 243 meV lower than the first, and the third 736 meV lower. The closest fit to one threefold level has a split-off energy of 500 meV. That doesn't count as a value, since levels so far apart may be unrelated, and fit by chance.", "Without the coupling, the conduction edge isn't a threefold level that lies clear of the other bands, so it gets no split-off energy."]}, "run_times": {"this_property": ["r²SCAN single point, 2 runs (9 atoms): 7 s (32 k-points) and 13 s (150 k-points) on 4 vCPUs (AMD EPYC).", "r²SCAN single point with band energies, 2 runs (9 atoms, 72 k-points): 11 s (bands at 3 k-points) and 24 s (bands at 63 k-points) on 4 vCPUs (AMD EPYC).", "r²SCAN+SOC single point with band energies (9 atoms, 64 k-points, with a search for the band edges over many further k-points): 17 s on 16 vCPUs (AMD EPYC).", "Together these used 8.2 vCPU-minutes."]}}